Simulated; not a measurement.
{"formula": "CaNb2F12", "space_group": "C2", "property": "second-order optical susceptibility", "method": {"name": "r²SCAN perturbation theory to third order, for the electrons at low frequency with the ions held, on the structure from r²SCAN+rVV10", "program": "The DFT code, with our own scripts for the figures over directions", "known_error": "In our tests on 17 crystals with gaps over 1.5 eV in r²SCAN, a main entry was typically 15% from the one measured with infrared light and at worst 3 times it, in NaNO₂, and small entries were far rougher."}, "notes": ["The response has local fields but no excitons, and keeps r²SCAN's own gap, which is about 6.2 eV on its k-mesh, though a mesh can miss the band edges.", "d is half of χ⁽²⁾, in Voigt's notation with x along a, y along b and z normal to both. Symmetry, and Kleinman's at low frequency, gives the entries that aren't listed, and all change sign in the inverted crystal.", "A powder's d is Kurtz and Perry's root mean square over orientations, which ignores phase matching. The largest d is a size, without its sign.", "Miller's ratio is the powder's d over the cube of the mean linear susceptibility.", "The remaining notes are on the crystal's structure and ground state.", "The gap of a halide in r²SCAN+rVV10 is typically 25 to 35% too narrow, by our tests."], "structure": {"cell": {"a": 5.071, "b": 8.723, "c": 9.766, "beta": 100.72}, "sites": [["Ca", "2a", 0, 0, 0], ["Nb", "4c", 0.0998, 0.6659, 0.2802], ["F", "4c", 0.0938, 0.8156, 0.8551], ["F", "4c", 0.1008, 0.5186, 0.8548], ["F", "4c", 0.153, 0.1639, 0.8545], ["F", "4c", 0.1852, 0.6653, 0.6256], ["F", "4c", 0.2081, 0.0067, 0.6257], ["F", "4c", 0.2106, 0.3259, 0.6254]], "relaxed_in": "r²SCAN+rVV10", "starting_structure": "a guess, made by putting other elements into another crystal's structure, and relaxing or resizing it with learned potentials"}, "values": {"powder_d_pm_per_V": 0.07, "largest_d_with_pump_and_harmonic_polarised_alike_pm_per_V": 0.11, "light_polarised_for_that_d": "along b", "d_pm_per_V": {"d22": -0.11, "d16": 0.1, "d23": 0.0, "d14": 0.0}, "refractive_indices_for_light_polarised": {"at θ = 21° from z and φ = 0° from x": 1.5, "along b": 1.506, "at θ = 69° from z and φ = 180° from x": 1.507}, "miller_ratio_pm_per_V": 0.035}, "ground_state": {"method": "r²SCAN+rVV10", "program": "dft", "energy_above_hull_meV_per_atom": 6, "magnetic_order": "none"}, "notes_on_the_results": {"notes": ["The remaining notes are on the crystal's structure and ground state.", "The crystal's relaxation began in space group P1 with 15 atoms in the primitive cell, and ended within 0.03 Å of the higher symmetry of space group C2."]}, "run_times": {"this_property": ["r²SCAN DFPT Raman tensors and χ⁽²⁾ with their ground state (15 atoms, 18 k-points, 32-point k-mesh for the density and further k-points of its own for the field's response): 41 s on 16 vCPUs (AMD EPYC)."]}}